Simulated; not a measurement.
{"material": "amorphous SiO₂/largely crystalline HfO₂ with an oxide layer of 50% Ce and 50% Cs, at 3.6×10¹⁴ cations/cm²", "family": "thinner and thicker dipole layers between amorphous silica and largely crystalline hafnia", "design": {"dopant": "Ce", "codopant": "Cs", "share": 50, "cations": 4}, "added_cations_1e14_per_cm2": {"Ce": 1.81, "Cs": 1.81}, "method": "Learned potentials made this structure. NEP89 quenched the two films, and PET-MAD relaxed them, and then, with every mass set to 25 u, melted the middle of the stack at 5000 K, held it at 3200 K for 4.5 ps, cooled it to 1400 K in 9 ps and then to 100 K, and relaxed it. r²SCAN at 500 eV (PAW, Γ point, dipole correction) then relaxed it for up to 12 steps, towards 0.12 eV/Å. Atoms tagged 0 stayed where the potentials put them, and those tagged 2 moved as one body. The undoped stacks' and crystalline oxides' values were calculated beforehand in the DFT code, with the same PAW files. A threshold shift is the vacuum step of a blank, which is the same stack with a layer of HfO₂, less this stack's. The blank's layer has as many cations as this one. What HSE06 adds to the blank is taken from a blank with eight. No cell was tested for whether bonds still join the silica to the hafnia.", "check_against_measurements": "At this dose the method failed its check. With La, Al and Y, mean shifts from the blank were 0.165 V off, where predicting no shift gives 0.166, though the three came out in the measured order. From the stack with no layer, which wasn't the check's zero, they were 0.05 V off. The measured values were interpolated or scaled from other doses, and the other elements and quantities are unchecked at this one. No measured shift was compared for Ce. No measured shift was compared for Cs.", "limits": "There is no silicon channel, gate metal or fixed charge, and the layer was put at the interface by hand. The potentials have no explicit long-range electrostatics. PET-MAD's energies favour large dipoles more than r²SCAN's do, so it probably exaggerates differences between layers. The slab's free faces can set its gap. The melt's height is fixed by an assumed volume for each oxide, which the added thickness mostly repeats.", "note": "This is one small glass. Its step scatters from glass to glass by 0.6 to 1.2 V, depending on the layer, so only the mean of many is a prediction. A state's shares are as the DFT code divides it among the atoms, and another division would give other shares.", "zero_of_the_shifts": "The blank only adds HfO₂ to HfO₂, which should shift nothing, yet its vacuum step lies 0.21 ± 0.05 V from that of the stack with no layer, for an unknown cause. So the zero of these shifts is unsure by about that much, and those from the blank were mostly more negative than the measured ones.", "threshold_shift_of_all_cells_V": {"mean": -0.886, "standard_error": 0.075, "cells": 119, "mean_from_the_stack_with_no_layer": -0.658}, "r2SCAN": {"vacuum_step_hafnia_less_silica_eV": -1.162, "slab_gap_eV": 1.4, "highest_filled_state_shares": {"Si": 0.01, "O": 0.94, "Hf": 0.04, "Ce": 0.02, "Cs": 0.0}, "lowest_empty_state_shares": {"Si": 0.0, "O": 0.04, "Hf": 0.0, "Ce": 0.96, "Cs": 0.0}, "threshold_shift_V": -1.245, "largest_force_left_eV_per_angstrom": 0.108, "dopants": {"Ce": {"effective_coordination_number": 5.34, "oxygen_bond_angstrom": 2.268, "share_of_its_oxygens_on_Si": 0.5, "share_of_its_oxygens_on_Hf": 0.6}, "Cs": {"effective_coordination_number": 8.52, "oxygen_bond_angstrom": 3.327, "share_of_its_oxygens_on_Si": 0.77, "share_of_its_oxygens_on_Hf": 0.27}}, "Si_O_Si_bridges": 44, "oxygens_on_one_Si": 9, "O_O_bonds": 0}, "structure_from_the_learned_potentials": {"cell_angstrom": [10.5, 10.5, 28.0], "elements": "Si O O O O O Si O O O O O Si Si O Si O O O Si O O O Si O Si Si Si O O Si Si O Si Si Si O O O Si Si O Si O O Si O O O O O Si O Si O O O O Si O Si O Si O O O O O O O O O O O O O O O Hf Hf O O O O O Hf Hf Hf Hf O O O O O O O Hf O Hf Hf O Hf O Hf Hf O O O O O Hf O O O O O O Hf O O O Hf O O Hf Hf O Hf O O Hf O Hf Hf O Hf O O O O O O Hf Hf O Ce O Cs Ce Cs O O O", "tags": "110111110011111110000100100001110110001000001000001010101010001011100111111222121221212111212211212222212221112112122112121111122212212211122211111111111", "positions_angstrom": [[9.864, 2.719, 11.517], [2.344, 5.112, 12.904], [5.498, 1.942, 7.699], [5.623, 8.027, 11.689], [9.506, 4.28, 11.127], [3.617, 8.051, 9.859], [2.684, 6.821, 9.37], [1.14, 4.832, 15.377], [8.62, 5.064, 6.599], [3.021, 6.167, 7.905], [2.946, 1.145, 12.474], [6.976, 3.798, 10.912], [4.91, 8.862, 10.483], [6.941, 2.739, 12.165], [4.925, 5.623, 12.243], [7.332, 3.482, 15.163], [7.591, 6.19, 11.635], [2.45, 4.68, 5.696], [6.457, 4.384, 7.928], [3.416, 8.642, 6.16], [3.221, 0.674, 7.339], [8.224, 5.661, 9.198], [1.993, 8.897, 6.956], [6.089, 3.212, 6.876], [0.625, 2.59, 12.53], [8.752, 9.887, 7.221], [2.376, 6.126, 6.39], [6.188, 8.374, 7.711], [5.011, 3.895, 5.873], [3.782, 1.662, 9.785], [3.509, 4.873, 11.797], [4.151, 1.58, 11.391], [9.232, 0.253, 5.922], [8.082, 4.972, 10.674], [1.592, 5.836, 14.156], [0.744, 7.982, 7.482], [3.233, 3.182, 7.692], [9.786, 8.64, 7.394], [1.172, 7.516, 9.038], [7.53, 5.58, 7.715], [8.826, 3.444, 6.5], [0.48, 1.343, 7.539], [0.002, 1.269, 5.979], [3.533, 9.895, 5.13], [2.86, 5.647, 10.465], [3.462, 3.5, 6.092], [7.404, 2.807, 6.029], [4.726, 8.61, 7.093], [8.807, 0.345, 8.54], [3.287, 2.171, 5.185], [6.756, 7.071, 13.83], [3.953, 1.818, 8.24], [8.471, 2.072, 12.133], [2.821, 0.724, 5.732], [3.821, 3.322, 11.583], [9.991, 2.781, 5.572], [5.729, 1.71, 11.958], [9.069, 2.975, 8.042], [6.172, 6.665, 12.381], [6.768, 6.92, 7.293], [9.789, 1.638, 8.599], [0.836, 6.633, 6.552], [1.602, 1.467, 13.316], [7.237, 9.408, 7.047], [4.511, 10.27, 11.095], [10.223, 1.877, 10.137], [0.538, 0.209, 13.426], [3.229, 7.18, 5.479], [1.272, 0.677, 5.218], [8.208, 2.092, 15.413], [6.81, 3.467, 13.623], [6.061, 8.732, 9.284], [1.09, 7.319, 17.133], [8.82, 5.588, 19.214], [8.892, 1.702, 19.223], [9.998, 5.345, 22.821], [1.941, 5.35, 22.86], [7.51, 3.602, 21.052], [2.181, 1.79, 17.106], [0.793, 0.095, 22.441], [0.998, 10.352, 16.972], [10.036, 3.594, 20.864], [1.943, 8.844, 22.86], [6.453, 7.178, 17.169], [4.743, 5.356, 22.802], [10.311, 0.09, 18.794], [3.374, 8.849, 21.326], [10.302, 3.382, 18.651], [2.268, 5.632, 16.828], [3.182, 3.627, 17.18], [4.745, 1.856, 22.804], [8.879, 8.803, 19.149], [10.035, 7.096, 20.864], [4.784, 7.101, 20.844], [1.055, 1.726, 18.971], [6.051, 2.004, 18.791], [8.626, 5.352, 21.348], [0.231, 6.649, 13.679], [8.626, 1.852, 21.348], [0.794, 7.097, 22.443], [7.512, 7.104, 21.053], [6.034, 0.104, 22.436], [4.743, 8.854, 22.8], [2.34, 8.847, 17.665], [0.795, 3.596, 22.443], [2.255, 0.096, 21.042], [4.783, 3.6, 20.848], [3.638, 8.915, 19.225], [8.044, 4.952, 15.435], [6.039, 5.172, 18.676], [6.036, 3.603, 22.435], [8.57, 3.607, 17.686], [8.928, 7.082, 17.1], [7.183, 5.354, 22.865], [3.602, 1.836, 19.128], [2.258, 3.6, 21.046], [9.999, 8.852, 22.82], [7.55, 8.872, 17.587], [6.313, 3.364, 16.455], [1.945, 1.846, 22.86], [3.645, 7.242, 17.29], [6.036, 7.104, 22.433], [6.384, 0.042, 17.144], [8.881, 9.074, 15.061], [5.015, 7.058, 18.718], [7.657, 5.409, 17.513], [0.926, 8.855, 19.112], [3.375, 1.849, 21.328], [7.186, 1.856, 22.87], [7.508, 0.106, 21.054], [4.637, 3.62, 18.689], [7.183, 8.855, 22.866], [3.374, 5.351, 21.328], [4.95, 0.163, 18.686], [2.255, 7.099, 21.041], [8.626, 8.855, 21.347], [8.896, 0.116, 17.273], [2.689, 6.679, 15.007], [3.605, 5.375, 19.196], [4.782, 0.102, 20.847], [10.003, 1.846, 22.817], [10.034, 0.092, 20.861], [10.276, 7.043, 18.695], [7.571, 1.809, 17.506], [0.786, 5.142, 18.35], [10.036, 0.604, 15.329], [6.123, 8.87, 19.011], [4.549, 9.297, 14.352], [8.829, 7.037, 14.656], [9.944, 8.953, 11.213], [1.897, 1.694, 14.92], [3.515, 0.079, 17.182], [0.253, 2.416, 16.822]]}, "structure_after_r2SCAN": {"cell_angstrom": [10.5, 10.5, 28.0], "elements": "Si O O O O O Si O O O O O Si Si O Si O O O Si O O O Si O Si Si Si O O Si Si O Si Si Si O O O Si Si O Si O O Si O O O O O Si O Si O O O O Si O Si O Si O O O O O O O O O O O O O O O Hf Hf O O O O O Hf Hf Hf Hf O O O O O O O Hf O Hf Hf O Hf O Hf Hf O O O O O Hf O O O O O O Hf O O O Hf O O Hf Hf O Hf O O Hf O Hf Hf O Hf O O O O O O Hf Hf O Ce O Cs Ce Cs O O O", "tags": "110111110011111110000100100001110110001000001000001010101010001011100111111222121221212111212211212222212221112112122112121111122212212211122211111111111", "positions_angstrom": [[9.778, 2.691, 11.461], [2.162, 4.826, 12.718], [5.498, 1.942, 7.699], [5.589, 7.956, 11.656], [9.421, 4.249, 11.103], [3.603, 7.967, 9.848], [2.636, 6.777, 9.359], [0.521, 4.808, 14.964], [8.62, 5.064, 6.599], [3.021, 6.167, 7.905], [2.847, 1.131, 12.411], [6.943, 3.679, 10.619], [4.869, 8.797, 10.462], [6.846, 2.661, 11.896], [4.754, 5.596, 12.225], [7.008, 3.447, 14.79], [7.446, 6.034, 11.623], [2.45, 4.68, 5.696], [6.457, 4.384, 7.928], [3.416, 8.642, 6.16], [3.221, 0.674, 7.339], [8.226, 5.7, 9.188], [1.993, 8.897, 6.956], [6.089, 3.212, 6.876], [0.49, 2.573, 12.51], [8.752, 9.887, 7.221], [2.376, 6.126, 6.39], [6.188, 8.374, 7.711], [5.011, 3.895, 5.873], [3.699, 1.544, 9.747], [3.426, 4.746, 11.7], [4.086, 1.465, 11.333], [9.232, 0.253, 5.922], [8.01, 4.91, 10.595], [1.274, 5.667, 13.773], [0.744, 7.982, 7.482], [3.233, 3.182, 7.692], [9.786, 8.64, 7.394], [1.144, 7.497, 9.033], [7.53, 5.58, 7.715], [8.826, 3.444, 6.5], [0.48, 1.343, 7.539], [0.002, 1.269, 5.979], [3.533, 9.895, 5.13], [2.791, 5.558, 10.396], [3.462, 3.5, 6.092], [7.404, 2.807, 6.029], [4.726, 8.61, 7.093], [8.807, 0.345, 8.54], [3.287, 2.171, 5.185], [6.636, 6.965, 13.803], [3.953, 1.818, 8.24], [8.377, 2.006, 12.014], [2.821, 0.724, 5.732], [3.868, 3.232, 11.487], [9.991, 2.781, 5.572], [5.708, 1.558, 11.752], [9.069, 2.975, 8.042], [6.048, 6.569, 12.357], [6.768, 6.92, 7.293], [9.789, 1.638, 8.599], [0.836, 6.633, 6.552], [1.438, 1.372, 13.166], [7.237, 9.408, 7.047], [4.382, 10.164, 11.1], [10.236, 1.87, 10.12], [0.393, 0.108, 13.132], [3.229, 7.18, 5.479], [1.272, 0.677, 5.218], [7.7, 1.973, 15.053], [6.597, 3.54, 13.235], [6.044, 8.73, 9.286], [0.414, 7.183, 16.673], [8.092, 5.536, 18.784], [8.202, 1.497, 18.786], [9.301, 5.208, 22.411], [1.244, 5.214, 22.45], [6.812, 3.466, 20.642], [1.622, 1.636, 16.836], [0.096, -0.042, 22.031], [0.385, 10.244, 16.62], [9.338, 3.457, 20.454], [1.245, 8.707, 22.45], [5.786, 7.041, 16.836], [4.045, 5.22, 22.392], [9.625, -0.068, 18.382], [2.676, 8.712, 20.916], [9.676, 3.226, 18.258], [1.664, 5.497, 16.507], [2.551, 3.515, 16.822], [4.047, 1.719, 22.394], [8.206, 8.692, 18.768], [9.338, 6.96, 20.454], [4.086, 6.964, 20.433], [0.37, 1.565, 18.638], [5.362, 1.908, 18.253], [7.929, 5.215, 20.938], [0.062, 6.585, 13.141], [7.928, 1.716, 20.938], [0.096, 6.96, 22.032], [6.814, 6.967, 20.642], [5.336, -0.032, 22.026], [4.045, 8.717, 22.39], [1.676, 8.708, 17.288], [0.097, 3.459, 22.033], [1.558, -0.04, 20.632], [4.085, 3.463, 20.437], [2.965, 8.785, 18.836], [7.842, 4.819, 15.133], [5.358, 5.013, 18.25], [5.338, 3.466, 22.025], [7.922, 3.465, 17.404], [8.274, 7.048, 16.683], [6.485, 5.217, 22.455], [2.926, 1.688, 18.716], [1.56, 3.463, 20.635], [9.301, 8.716, 22.41], [6.865, 8.726, 17.251], [5.876, 3.463, 15.972], [1.247, 1.709, 22.45], [2.971, 7.114, 16.958], [5.338, 6.967, 22.022], [5.749, -0.114, 16.753], [8.88, 8.966, 14.42], [4.353, 6.911, 18.348], [6.988, 5.273, 17.074], [0.247, 8.689, 18.706], [2.677, 1.712, 20.918], [6.488, 1.719, 22.46], [6.81, -0.031, 20.644], [3.979, 3.504, 18.324], [6.485, 8.719, 22.456], [2.676, 5.215, 20.918], [4.307, 0.023, 18.29], [1.557, 6.962, 20.631], [7.928, 8.718, 20.936], [8.264, -0.076, 16.783], [2.317, 6.456, 14.718], [2.908, 5.261, 18.787], [4.085, -0.034, 20.437], [9.305, 1.709, 22.406], [9.336, -0.044, 20.451], [9.602, 6.908, 18.294], [6.971, 1.664, 17.069], [0.108, 5.024, 17.975], [9.579, 0.47, 14.898], [5.453, 8.748, 18.662], [4.01, 9.009, 14.13], [8.799, 6.844, 14.416], [9.596, 8.825, 11.102], [1.621, 1.572, 14.765], [2.904, -0.101, 16.812], [-0.316, 2.307, 16.442]]}, "run_times": ["melt and quench of 2 cells with the learned potential PET-MAD, 64 runs (153 atoms): 3,071 to 5,132 s each on 4 vCPUs (AMD EPYC, Intel Xeon).", "r²SCAN relaxation, 125 runs (153 atoms): 310 to 4,930 s each on 16 vCPUs (AMD EPYC, Intel Xeon).", "HSE06 single point, 4 runs (153 atoms): 398 to 984 s each on 16 vCPUs (AMD EPYC, Intel Xeon).", "r²SCAN relaxation, with no result as it passed its time limit: 21,604 s on 16 vCPUs (AMD EPYC)."]}